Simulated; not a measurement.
{"formula": "CuGaSe2", "space_group": "I-42d", "property": "each d shell's own U and V, and the gap and moments with them", "method": {"name": "linear response for U and V, starting from the crystal as relaxed in r²SCAN", "program": "dft", "settings": {"element": "Cu"}, "run_in": "PBEsol+U+V", "as_run": ["Linear response in the DFT code, in PBEsol, gives this crystal no U. Cu has a full d shell, with every orbital at least 97% filled, and a full shell barely responds to a shift of its levels, so that a U from it would mean nothing."], "in_general": "U, the repulsion within a d shell, and V, that with the ligands' p shells, come from their occupations' response to shifted levels, self-consistently in PBEsol, on the ground state's structure and magnetic order. A U belongs to its functional and orbitals, here the 2+ ions'. Gaps missed measured ones by 0.7 eV on average. A 3d oxide's valence top can be falsely O p, as in LiCoO₂. The DFT code calculates the states, their responses and each U and V. Our own scripts take means, gaps and orbitals' shares from its outputs, and the middle of any V that it gives only as a range."}, "values": {"mean_U_by_linear_response_in_eV": null, "mean_V_to_the_ligands_by_linear_response_in_eV": null, "band_gap_by_PBEsol+U+V_in_eV": null, "largest_moment_of_an_atom_by_PBEsol+U+V_in_μB": null, "d_share_of_the_valence-band_top_by_PBEsol+U+V_in_%": null}, "structure": {"cell": {"a": 5.608, "c": 11.097}, "sites": [["Cu", "4a", 0, 0, 0], ["Ga", "4b", 0, 0, 0.5], ["Se", "8d", 0.2464, 0.25, 0.125]], "relaxed_in": "r²SCAN", "starting_structure": "a measured one from the Crystallography Open Database"}, "notes_on_the_results": {"notes": ["Linear response in the DFT code, in PBEsol, gives this crystal no U. Cu has a full d shell, with every orbital at least 97% filled, and a full shell barely responds to a shift of its levels, so that a U from it would mean nothing."]}, "run_times": {"this_calculation": ["PBEsol+U+V ground state (8 atoms, 2×2×2 k-mesh): 2 s on 16 vCPUs (Intel Xeon)."]}}